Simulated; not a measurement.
{"formula": "HoPO4", "space_group": "I4_1/amd", "property": "band gap", "method": {"name": "HSE06, without phonons or spin–orbit coupling", "program": "our DFT code"}, "notes": ["Real 4f levels can lie within the gap, and absorb light below it.", "The remaining notes are on the crystal's structure and ground state.", "Ho is calculated as trivalent, with its 4f electrons held in the core, so their moment and levels are left out. Its PAW file is pslibrary's, regenerated with an added f projector that was set by agreement with VASP."], "caution": "The crystal's structure or ground state is in some doubt; see the notes after the results.", "structure": {"origin_choice": 2, "cell": {"a": 6.862, "c": 5.993}, "sites": [["Ho", "4a", 0, 0.75, 0.125], ["P", "4b", 0, 0.25, 0.375], ["O", "16h", 0, 0.0746, 0.2146]], "relaxed_in": "r²SCAN", "starting_structure": "a measured one from the Crystallography Open Database"}, "values": {"band_gap_eV": 8.06, "gap_type": "direct", "valence_top_at": "Γ", "conduction_bottom_at": "Γ", "least_direct_gap_eV": 8.06}, "ground_state": {"method": "r²SCAN", "program": "our DFT code", "energy_above_hull_meV_per_atom": 0, "band_gap_eV": 6.88, "magnetic_order_without_4f_moments": "none"}, "notes_on_the_results": {"notes": ["The remaining notes are on the crystal's structure and ground state.", "Learned potentials relaxed some other structures of this formula and put them higher, and DFT didn't calculate them, so one may still be lower."], "on_the_method": {"known_error": "In our tests on 19 crystals other than halides to which it gave over 6 eV, HSE06 missed the measured gap, mostly an edge of absorption, by 0.65 eV on average, and was usually too narrow."}}, "run_times": {"this_property": ["Our DFT code, HSE06 single point with band energies (12 atoms, 32 k-points, bands at 1 k-point): 15 s on 16 vCPUs (AMD EPYC)."]}}